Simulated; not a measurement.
{"formula": "RuTe2", "space_group": "Pnnm", "property": "point defect", "of": {"defect": "N on Te's site"}, "method": {"name": "r²SCAN supercell at one k-point, searched from several starting structures in PBEsol, corrected for its size, and set against HSE06's band edges", "program": "VASP 6.6.1, with our DFT code for the band edges and the permittivity, and pydefect 0.10.1 for the correction", "known_error": "Twenty-four acceptors' levels were 0.26 eV from measured ones on average, and mostly too deep; formation energies were 0.5 eV off for Schottky and Frenkel pairs, nearly all in halides, and a like calculation of neutral oxygen vacancies was 0.8 eV off."}, "notes": ["Charges from +3 to −1 were calculated, in a supercell of 48 atoms whose images lie 10.7 Å apart. There, at one mean-value k-point, away from Γ, VASP relaxed 16 defect structures with PBEsol, and then, with r²SCAN, the best at each charge that the defect held. A relaxation stops, often at its first step in the second functional, once it is predicted to gain under 4 meV more in the first or 8 meV in the second, and that gain is counted. One that runs out of steps may have up to 50 meV left. The size correction (after Kumagai and Oba) uses a static permittivity of 19 to 28 by axis.", "N₂ is taken as no richer than at 1000 K and 1 bar, and all else is at 0 K.", "Only the nearest neighbours are listed, so longer bonds may be left out."], "caution": "Some of these results are doubtful; see the notes after them.", "structure": {"cell": {"a": 5.334, "b": 6.441, "c": 4.039}, "sites": [["Ru", "2a", 0, 0, 0], ["Te", "4g", 0.2196, 0.3671, 0]], "relaxed_in": "r²SCAN", "starting_structure": "a measured one from the Crystallography Open Database"}, "values": {"host_band_gap_eV": 1.08, "stable_charges": [1, -1], "further_charges_may_be_stable": true, "transition_levels": [{"charges": "+1/-1", "above_valence_band_eV": 0.72, "below_conduction_band_eV": 0.36}], "formation_energy_with_fermi_level_at_valence_band_top_eV": {"+1": 4.14, "0": 5.04, "-1": 5.58}, "formation_energy_with_fermi_level_in_mid_gap_eV": 4.68, "growth_for_these_energies": {"favours_the_defect": "most", "chemical_potentials_from_elements_at_0_K_eV": {"N": -1.03, "Te": -0.6}, "in_equilibrium_with": ["N₂ gas at 1000 K and 1 bar", "elemental Ru"]}, "capture_of_a_carrier": {"charge_before": 0, "captures": "electron", "zero_phonon_line_eV": 0.54, "relaxation_energy_eV": 0.07, "mean_phonon_energy_meV": 21, "huang_rhys_factor": null, "classical_barrier_to_nonradiative_capture_eV": 0.75, "emission_peak_if_radiative_eV": 0.47, "emission_width_at_300_K_eV": 0.15}}, "ground_state": {"method": "r²SCAN", "program": "our DFT code", "energy_above_hull_meV_per_atom": 0, "magnetic_order": "none"}, "notes_on_the_results": {"notes": ["Aligned by the mean electrostatic potential, HSE06's valence-band top lies 0.29 eV below r²SCAN's, and its conduction-band bottom 0.26 eV above r²SCAN's, whose gap is 0.53 eV with the supercell's settings. These values leave out spin–orbit coupling, which narrows the ground state's gap by 0.06 eV. Unless it is said below, a deep level stays put while those edges move, so its depth changes by that edge's shift.", "The level (+1/−1) takes more than one electron at once (negative U), and there the charge 0 lies 0.18 eV higher.", "At a charge of −1, it has 1 Te at 2.16 Å and 3 Ru at 2.37 to 2.81 Å, where Te had 3 Ru at 2.65 Å and 1 Te at 2.90 Å, and lies 0.3 Å off the site. At a charge of +1, it has 2 Ru at 1.84 Å, where Te had 3 Ru at 2.65 Å and 1 Te at 2.90 Å (of which 1 Ru is now 3.45 Å away and 1 Te is now 3.21 Å away), and lies 0.8 Å off the site. At a charge of +2, with one unpaired electron and 75% of the atoms' spin on one Te and three Ru, it has 2 Ru at 1.83 Å, where Te had 3 Ru at 2.65 Å and 1 Te at 2.90 Å (of which 1 Ru is now 3.47 Å away and 1 Te is now 3.44 Å away), and lies 0.9 Å off the site.", "At a charge of 0 the defect can capture an electron from the conduction-band bottom, which frees 0.54 eV. The atoms then move, by 10.1 amu^½ Å in mass-weighted distance, and give 0.07 eV to phonons, so the emission peaks at 0.47 eV. By the forces that set off that motion, the phonons' mean energy is 21 meV, and so the Huang–Rhys factor is 3.4. That makes the band 0.09 eV wide at half its height in the cold, and 0.15 eV at 300 K. The two states' parabolas cross 0.75 eV up, which is the classical barrier to capture without light. Any error in HSE06's gap passes into these energies. This capture is at the level (0/−1), 0.54 eV above the valence-band top and 0.54 eV below the conduction-band bottom. That isn't among the levels above, since the state at a charge of 0 misses being stable by 0.18 eV where it comes nearest. In that state, with one unpaired electron and 41% of the atoms' spin on one Ru, it has 2 Ru at 1.82 to 1.85 Å, where Te had 3 Ru at 2.65 Å and 1 Te at 2.90 Å (of which 1 Ru is now 3.33 Å away and 1 Te is now 3.19 Å away), and lies 0.8 Å off the site, and one Ru atom has moved 0.8 Å towards the defect's site. Stiff modes rule the phonons' mean energy, and far softer ones the atoms' motion, so that Huang–Rhys factor can't be trusted. In our tests in GaN, this method's emission peaks were 0.15 to 0.9 eV too low.", "At a charge of +2 the last hole lies on the host, is repelled by the defect, and is bound by less than the valence-band top moves from r²SCAN to HSE06, so that charge isn't counted. Whether a charge more positive than +1 is stable isn't known, since that turns on an energy that this method can't give.", "These numbers aren't settled, and are only for information. With the Fermi level at the valence-band top, the formation energy came out at 4.37 eV at a charge of +3 and 4.12 eV at +2. Counted from the valence-band top, the runs put the level (+2/+1) at 0.02 eV.", "The remaining notes are on the crystal's structure and ground state.", "Without spin–orbit coupling, a narrow gap in r²SCAN of a compound of Sb, Te, Hg or Tl can be too wide as well as too narrow."]}, "run_times": {"this_property": ["Our DFT code, r²SCAN single point (6 atoms, 72 k-points): 5 s on 4 vCPUs (Intel Xeon 6975P-C).", "Our DFT code, HSE06 single point with band energies (6 atoms, 128 k-points, bands at 5 k-points): 91 s on 16 vCPUs (AMD EPYC).", "Our DFT code, r²SCAN single point with band energies (6 atoms, 180 k-points, bands at 4 k-points): 10 s on 4 vCPUs (Intel Xeon Platinum 8488C).", "Our DFT code, r²SCAN DFPT Γ-point phonons, permittivity and Born charges with their ground state (6 atoms, 160 k-points, further k-points of its own for the field's response): 82 s on 4 vCPUs (AMD EPYC 9R45).", "pydefect, finite-size charge corrections, 18 runs: 2 to 4 s each on 4 vCPUs, summing to 48 s.", "Its runs, timed or not, include those on the perfect crystal, and any on an element, but not those behind its hull of competing phases."]}}